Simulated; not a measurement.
{"formula": "KGdTeSe", "space_group": "R3m", "property": "orbital make-up of the electronic states", "method": {"name": "r²SCAN+rVV10, with Löwdin's projections of the states", "program": "our DFT code", "known_error": "In our tests on 61 crystals, our DFT code and VASP agreed within 0.05 eV on a centre and 1 point on a share nine times in ten, but another choice of orbitals often changes a share by 10 to 60% of itself, and typically moves a centre by 0.1 eV, or by 0.3 for an early metal's d and 0.7 for a metal's p."}, "notes": ["Our DFT code projects the states on free atoms' orbitals, made orthogonal by Löwdin's method, and our own script averages over energy, so counts and shares are approximate.", "A shell's centre is the mean energy of the middle 80% of its filled states, over all its element's atoms, and its marks are the means around their 10% and 90% points. Its count includes its share of the bonds, so a formally empty shell has one too.", "r²SCAN puts Gd's filled 4f states about 3 eV too high, and its empty ones too low.", "Energies are from the valence-band top, and states are counted down to −12 eV, or −17 for K 3p, Gd 5d, Te 5s, Te 5p and Se 4p. A shell may have gaps between its marks, so its centre is a mean and needn't be a level. Weight in a distant band can pull a mark far out, and the centre too.", "The shares of the highest filled and the lowest empty state are means over any states that are degenerate with them. Those within 0.3 eV can differ, since a flatter band nearby can outweigh that state.", "The rest of the states lies in shells that aren't named, such as most elements' outer s, or in no orbital, as between the atoms. Most metals' empty p shells aren't projected on, so their neighbours' counts and shares take in part of that weight.", "The d shell of Gd is wide enough to take in part of the neighbours' states, so its weight in the filled states can be too high.", "These states are calculated without spin–orbit coupling, which would split Gd 4f, Se 4p and Te 5p.", "The remaining notes are on the crystal's structure and ground state.", "The gap in r²SCAN+rVV10 is typically 20 to 30% too narrow, by our tests.", "With spin–orbit coupling a gap in r²SCAN+rVV10 is usually too narrow, so it needn't be nearer the real one than the gap without.", "r²SCAN+rVV10 can choose the wrong magnetic order, or give one to a crystal that really has none."], "values": {"filled_shells": {"K 3p": {"electrons_per_atom": 6.0, "centre_eV": -13.65, "lower_mark_eV": -13.7, "upper_mark_eV": -13.6}, "Gd 5d": {"electrons_per_atom": 1.8, "centre_eV": null, "lower_mark_eV": null, "upper_mark_eV": -1.0}, "Gd 4f": {"electrons_per_atom": 7.1, "centre_eV": -4.94, "lower_mark_eV": -5.0, "upper_mark_eV": -4.9}, "Te 5s": {"electrons_per_atom": 1.7, "centre_eV": -9.93, "lower_mark_eV": -10.1, "upper_mark_eV": -9.5}, "Te 5p": {"electrons_per_atom": 4.8, "centre_eV": -1.44, "lower_mark_eV": -2.7, "upper_mark_eV": -0.6}, "Se 4p": {"electrons_per_atom": 4.9, "centre_eV": -2.12, "lower_mark_eV": -3.0, "upper_mark_eV": -1.0}}, "shares_within_0.3_eV_of_the_valence_band_top_percent": {"Te 5p": 68, "Se 4p": 18, "Gd 5d": 8, "Gd 4f": 4, "the rest": 2}, "shares_within_0.3_eV_of_the_conduction_band_bottom_percent": {"Gd 5d": 48, "Gd 4f": 38, "Se 4p": 3, "Te 5p": 2, "the rest": 10}, "shares_of_the_highest_filled_state_percent": {"Te 5p": 68, "Se 4p": 22, "Gd 4f": 5, "Gd 5d": 4, "the rest": 1}, "shares_of_the_lowest_empty_state_percent": {"Gd 5d": 77, "Se 4p": 5, "Te 5p": 2, "Gd 4f": 1, "the rest": 15}}, "structure": {"cell": {"a": 4.352, "c": 23.537}, "sites": [["K", "3a", 0, 0, 0], ["Gd", "3a", 0, 0, 0.4893], ["Te", "3a", 0, 0, 0.233], ["Se", "3a", 0, 0, 0.7588]], "relaxed_in": "r²SCAN+rVV10", "starting_structure": "a calculated one from the Open Quantum Materials Database"}, "ground_state": {"method": "r²SCAN+rVV10", "program": "our DFT code", "energy_above_hull_meV_per_atom": 13, "magnetic_order": "antiferromagnetic"}, "notes_on_the_results": {"notes": ["Part of Gd 5d lies far down, among the s bands, which pull its lower mark down to −9.8 eV, and can pull its centre too, which comes out at −2.68 eV, so neither is given as a value.", "The highest energy at which K 3p holds most of the states is −13.57 eV, and the next band begins 1.25 eV above that."]}, "run_times": {"this_property": ["Our DFT code, r²SCAN+rVV10 single point with density of states (8 atoms, 144 k-points, 1,352-point k-mesh for the density of states, spin-polarised): 3.6 min on 16 vCPUs (Intel Xeon)."]}}